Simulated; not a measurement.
{"formula": "Co3Ni4Pt2", "space_group": "C2/m", "property": "Bader charges", "method": {"name": "r²SCAN, with Bader's analysis of the density", "program": "our DFT code", "known_error": "In our tests on over 100 crystals, our DFT code's and VASP's mean charges of an element differed by 0.01 e in the median, and by about 0.3 e at most, in perchlorates, where our DFT code's match a calculation with all the electrons."}, "notes": ["Sites are numbered by element in the order of the structure's list, and are given only where an element's atoms differ by 0.05 e or more.", "A Bader charge is not an oxidation state: in a salt it's usually smaller, and in an alloy it also counts how the atoms share the space.", "Our own script averages the atoms' charges, and gives any maximum of the density on a bond between two like atoms of a non-metal or metalloid to those atoms.", "Electrons between the atoms, as in an electride, count as an atom's unless the density has a maximum there.", "The values leave out spin–orbit coupling.", "The remaining notes are on the crystal's structure and ground state.", "r²SCAN puts the magnetic metals Cr, Fe and Co too low in energy beside many of their compounds, so one that has been made can seem unstable, most of all where that element is among its competing phases.", "r²SCAN can give a metal moments that are too large, or that the real one lacks, and can choose the wrong order."], "values": {"mean_charges_e": {"Co": 0.36, "Ni": 0.12, "Pt": -0.78}, "charges_of_unlike_sites_e": {"Co1": 0.42, "Co2": 0.33, "Ni1": 0.08, "Ni2": 0.16}, "mean_basin_volumes_Å3": {"Co": 10.3, "Ni": 10.5, "Pt": 16.9}}, "structure": {"cell": {"a": 8.007, "b": 3.62, "c": 7.696, "beta": 107.45}, "sites": [["Co", "2a", 0, 0, 0], ["Co", "4i", 0.3396, 0, 0.4483], ["Ni", "4i", -0.0011, 0, 0.3379], ["Ni", "4i", 0.3315, 0, 0.1096], ["Pt", "4i", 0.3338, 0, 0.7755]], "relaxed_in": "r²SCAN", "starting_structure": "a calculated one from the Alexandria database"}, "ground_state": {"method": "r²SCAN", "program": "our DFT code", "energy_above_hull_meV_per_atom": 34, "magnetic_order": "ferromagnetic"}, "run_times": {"this_property": ["Our DFT code, r²SCAN single point with Bader charges (9 atoms, 960 k-points, spin-polarised): 98 s on 16 vCPUs (AMD EPYC)."]}}